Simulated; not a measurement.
{"series": "Loss of nPr from P(nPr)Z2 as a radical, in the gas", "what_changes": "the ligand Z, which stays", "about": "These values are gathered from the members' own records, and the series may have further members that aren't given here. A pair of members is compared in the methods that have both. The methods disagree on it if two put it in opposite orders, each by more than any stated margin, and it's otherwise too close to tell if one is within that margin. Signs are counted likewise. A percentage is null where the mean size is within the margin. Agreement between methods doesn't show that they're right.", "quantities": [{"quantity": "the reaction's enthalpy at 298 K, in kJ/mol", "methods_and_checks": ["Single points, in Gaussian bases, on PBE0-D3(BJ) structures, with shared vibrational and spin–orbit terms. CCSD(T) is in a triple-zeta basis, with MP2's correction to quadruple zeta. A member may never have been made. The check that follows covers only the members that are marked as within it. On 36 measured main-group bond enthalpies (nearly all to H, halogens or alkyls, and none of them to Ga or In), ωB97M-V is off by a mean of 10 kJ/mol (3.1%), and passes the marks that were set beforehand."], "members": [{"member": "PH2(nPr) (Z = H)", "note": "It's within the check.", "ωB97M-V": 297.5, "PBE0-D3(BJ)": 286.0, "r²SCAN-D4": 266.6, "ωB97M(2)": 300.5, "CCSD(T)": 291.0}, {"member": "PMe2(nPr) (Z = Me)", "note": "It's within the check.", "ωB97M-V": 303.0, "PBE0-D3(BJ)": 288.0, "r²SCAN-D4": 269.1, "ωB97M(2)": 307.1, "CCSD(T)": 299.3}, {"member": "P(nPr)3 (Z = nPr, propyl)", "note": "It's within the check.", "ωB97M-V": 302.5, "PBE0-D3(BJ)": 286.5, "r²SCAN-D4": 266.9, "ωB97M(2)": 305.5, "CCSD(T)": 298.2}, {"member": "P(nPr)Cl2 (Z = Cl)", "note": "It's within the check.", "ωB97M-V": 291.0, "PBE0-D3(BJ)": 276.6, "r²SCAN-D4": 258.0, "ωB97M(2)": 295.9, "CCSD(T)": 288.2}], "agreement": {"margin": 4.0, "all methods": {"on_each_member's_sign": {"agree": 4, "disagree": 0}, "on_each_pair's_order": {"agree": 2, "disagree": 0, "too_close_to_tell": 4}}, "PBE0-D3(BJ) against ωB97M-V": {"on_each_member's_sign": {"agree": 4, "disagree": 0}, "on_each_pair's_order": {"agree": 3, "disagree": 0, "too_close_to_tell": 3}, "mean_difference": -14.2, "mean_absolute_difference_as_percent_of_the_mean_size": 4.8, "mean_absolute_difference_in_changes_between_members_as_percent_of_their_mean_size": 34.4}, "r²SCAN-D4 against ωB97M-V": {"on_each_member's_sign": {"agree": 4, "disagree": 0}, "on_each_pair's_order": {"agree": 3, "disagree": 0, "too_close_to_tell": 3}, "mean_difference": -33.3, "mean_absolute_difference_as_percent_of_the_mean_size": 11.2, "mean_absolute_difference_in_changes_between_members_as_percent_of_their_mean_size": 36.6}, "ωB97M(2) against ωB97M-V": {"on_each_member's_sign": {"agree": 4, "disagree": 0}, "on_each_pair's_order": {"agree": 5, "disagree": 0, "too_close_to_tell": 1}, "mean_difference": 3.75, "mean_absolute_difference_as_percent_of_the_mean_size": 1.3, "mean_absolute_difference_in_changes_between_members_as_percent_of_their_mean_size": 16.6}, "CCSD(T) against ωB97M-V": {"on_each_member's_sign": {"agree": 4, "disagree": 0}, "on_each_pair's_order": {"agree": 4, "disagree": 0, "too_close_to_tell": 2}, "mean_difference": -4.33, "mean_absolute_difference_as_percent_of_the_mean_size": 1.4, "mean_absolute_difference_in_changes_between_members_as_percent_of_their_mean_size": 28.5}}}, {"quantity": "the length of the bond that breaks, in Å", "methods_and_checks": ["Relaxed in PBE0-D3(BJ), in the DFT code. On 33 measured gas-phase bond lengths, PBE0-D3(BJ) is off by a mean of 0.009 Å (0.5%), and passes the marks that were set beforehand."], "members": [{"member": "PH2(nPr) (Z = H)", "PBE0-D3(BJ)": 1.851}, {"member": "PMe2(nPr) (Z = Me)", "PBE0-D3(BJ)": 1.847}, {"member": "P(nPr)3 (Z = nPr, propyl)", "PBE0-D3(BJ)": 1.852}, {"member": "P(nPr)Cl2 (Z = Cl)", "PBE0-D3(BJ)": 1.833}]}]}